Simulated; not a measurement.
{"property": "formation energy and charge levels of a defect in a 2D semiconductor or insulator", "host": "monolayer MoTe₂ (2H)", "formula": "MoTe2", "defect": "H on a site of Te", "symbol": "H_Te", "series": ["Atoms on a site of Te, in monolayer MoTe₂, with what is put in changing", "Monolayers with H on the site of an anion, with the host changing"], "method": "Plane-wave PAW DFT in our DFT code, on a free-standing monolayer that repeats only in its plane, with no symmetry and no vibrations. r²SCAN+rVV10 made 95 rough relaxations in a cell of 36 sites at one k-point, from different sites, remade bonds, random moves and net spins, and from the lowest neutral shapes among 120 relaxations in the learned potential PET-MAD and in another. r²SCAN+rVV10 relaxed the lowest few at each charge in the main cell of 108 sites at Γ, and HSE06, which has no dispersion here, relaxed the lowest few of those, and each charge's shape at the next. r²SCAN+rVV10 also tried HSE06's lowest. rev-vdW-DF2 relaxed only r²SCAN+rVV10's lowest, or failing that HSE06's. Each of these three functionals has its own lattice, which is held. Forces were brought under 0.025 eV/Å. The charges from −2 to +2 were tried. The screened hybrid is a single point on HSE06's structure. It is r²SCAN with a share of exact exchange that follows the sheet's calculated screening, from 5% at short range to 100% at long range. Spin–orbit coupling is only in the values that name it, which are single points with any moment along the normal. Each listed charge's lowest state in the main cell was tested by our DFT code's search for lower electronic states. A charged cell is corrected to a lone defect by our own form of the dielectric-slab correction (after Komsa and others, Phys. Rev. X 4, 031044), with r²SCAN+rVV10's static polarisabilities and the far atoms' potentials.", "lab_check_and_known_error": "This kind missed its lab check for levels, sites and ionisation energies, and passed it for the type of doping. The levels were measured by tunnelling in Mo and W dichalcogenides on substrates, while these sheets are free, and are themselves uncertain by 0.1 to 0.35 eV. With spin–orbit shifts added, HSE06's one-electron levels missed 21 measured depths by 0.30 eV on average (14% of the gap, against a mark of 10%), mostly by being shallower, and ordered 87% of clearly different pairs rightly. Its charge transition levels missed 12 by 0.29 eV (15%), the screened hybrid's by 0.27 (14%), and both ordered only 55% rightly. HSE06 had the measured type of doping in 24 of 26 cases, and the site, shape or spin in 10 of 14, some of them measured on thicker crystals, and two hosts' ionisation energies missed by 3% on average. Before doubtful measurements were set aside those were 25 of 29, 10 of 15 and, for three hosts, 6%. No formation energy was checked against a measurement. In r²SCAN+rVV10, and mostly in Mo and W dichalcogenides, a cell about twice as large moved formation energies and levels by 0.02 eV on average (under 1% of the mean energy or gap), though a shallow carrier's can move by 0.2. In that functional VASP repeated 49 formation energies to 0.02 eV on average (0.7% of their mean size), and 99 levels to under 0.01 eV (0.3% of the gap). In 59 cases from across this kind, a search with three times the starts found an HSE06 state that was over 0.1 eV lower (4% of a typical gap) at 10 of 195 charges, by up to 0.85 eV, though at none in a Mo or W dichalcogenide.", "definitions": "A defect counts as named while its guests stay near their sites and no other atom leaves its own by most of a bond. Other defects of the same atoms, such as swaps, weren't searched in full. Charge transition levels are thermodynamic, between the lowest shapes and spins found at each charge, and include the weakly screened energy of charging a sheet in vacuum. Of the band gaps, only the screened hybrid's and G₀W₀'s have that energy too, so a level just beyond another method's edge (a negative depth) can be inside a free sheet's gap. The screened hybrid's depths can be a few tenths of an eV too large, as its gap is mostly wider than G₀W₀'s and lacks spin–orbit coupling. A substrate or a dielectric would narrow the gap, and make donors and acceptors shallower. A carrier spreads over the cell if its mean weight on the outer half of the atoms is over 60% of that on all. A charge that is only such a carrier isn't counted, and a method that doesn't hold a charge has no value for its levels. A defect that is positive at mid-gap acts as a donor, and one that is negative as an acceptor, while a neutral one may still be a deep trap. There two charges are given where a level lies within 0.1 eV, and a neutral defect's spread carrier counts as given up. The screening length is 2π times the in-plane polarisability. One-electron levels are Kohn–Sham eigenvalues above that method's valence band, aligned by the far atoms with no charge correction. They're among the ten bands on either side of the last filled one, less those that spread over the cell. Without spin or spin–orbit coupling each holds two electrons. HSE06's solid reservoirs have r²SCAN+rVV10's cells, which are scaled to its own minimum unless they hold layers, chains or molecules. In a limit that is rich in one of the host's elements, the monolayer sets the other's, and no further compound is considered. A method in which the monolayer is unstable against its elements has no such limits. Heights count from the bent sheet, and nearest atoms are in Å from the defect's middle, with z along the normal. Moments are Hirshfeld's. A small v is a vacancy.", "notes": ["H_Te(0) ended with another shape in rev-vdW-DF2 than it started with.", "In r²SCAN+rVV10 the level to the charge +2 lies well inside the valence band, and isn't listed.", "In HSE06 the level to the charge -2 lies well inside the conduction band, and isn't listed."], "host_values": {"lattice_constants_Å": {"HSE06": [3.512], "r²SCAN+rVV10": [3.54], "rev-vdW-DF2": [3.538]}, "bonds_in_HSE06_Å": {"Mo–Te": [2.7]}, "band_gap_eV": {"HSE06": 1.57, "screened hybrid": 1.9, "r²SCAN+rVV10": 1.17, "rev-vdW-DF2": 1.11, "r²SCAN+rVV10 with spin–orbit coupling": 1.04, "G₀W₀ from r²SCAN, on HSE06's structure": 1.67}, "valence_band_from_the_vacuum_eV": {"HSE06": -5.22, "screened hybrid": -5.4, "r²SCAN+rVV10": -5.08, "rev-vdW-DF2": -5.08, "r²SCAN+rVV10 with spin–orbit coupling": -4.95}, "static_screening_length_in_r²SCAN+rVV10_Å": 67.6, "carriers_trapped_by_the_perfect_sheet": {"about": "In the same cells and methods, the sheet with no defect was searched for a pair of holes or of electrons that traps itself, from joined atoms and broken bonds, and in HSE06 for a single carrier, from a few distortions. A positive depth means that they are lower trapped than in the band, and a negative one that the state is metastable. No barrier to trapping was calculated, and none of this was checked against a measurement.", "states": [{"carriers": "an electron", "structure_in_HSE06": "No bond is made or broken. The largest moment is 0.78 μB, on Mo.", "transition": "(0/-1)", "below_the_conduction_band_eV": {"HSE06": -0.06, "screened hybrid": 0.02}}, {"carriers": "two electrons", "structure_in_HSE06": "No bond is made or broken. The largest moment is 0.80 μB, on Mo.", "transition": "(0/-2)", "below_the_conduction_band_eV": {"HSE06": -0.33, "screened hybrid": -0.24}}]}, "formation_energy_eV_per_formula_unit": {"HSE06": -1.0, "r²SCAN+rVV10": -0.66, "rev-vdW-DF2": -0.53}}, "formation_energy_when_neutral_eV": {"from H₂ gas and solid Te (P3_121)": {"HSE06": 1.97, "r²SCAN+rVV10": 1.98, "rev-vdW-DF2": 1.96}, "on the two limits": "They are lower bounds, since a guest's own compounds with the host's elements may form first, which can raise them by several eV.", "Mo-rich, with H from H₂ gas": {"HSE06": 1.47, "r²SCAN+rVV10": 1.65, "rev-vdW-DF2": 1.69}, "Te-rich, with H from H₂ gas": {"HSE06": 1.97, "r²SCAN+rVV10": 1.98, "rev-vdW-DF2": 1.96}}, "charge_with_the_Fermi_level_at_mid_gap": {"HSE06": "0", "screened hybrid": "0", "r²SCAN+rVV10": "0", "rev-vdW-DF2": "0"}, "charges_stable_within_the_gap": {"HSE06": [1, 0, -1], "screened hybrid": [1, 0, -1]}, "charge_transition_levels": [{"transition": "(+1/0)", "from_the_vacuum_eV": {"HSE06": -4.88, "screened hybrid": -4.82, "r²SCAN+rVV10": -4.87, "rev-vdW-DF2": -4.81, "r²SCAN+rVV10 with spin–orbit coupling": -4.84}, "above_the_valence_band_eV": {"HSE06": 0.34, "screened hybrid": 0.58, "r²SCAN+rVV10": 0.21, "rev-vdW-DF2": 0.27, "r²SCAN+rVV10 with spin–orbit coupling": 0.1}, "below_the_conduction_band_eV": {"HSE06": 1.23, "screened hybrid": 1.33, "r²SCAN+rVV10": 0.97, "rev-vdW-DF2": 0.84, "r²SCAN+rVV10 with spin–orbit coupling": 0.93}}, {"transition": "(0/-1)", "from_the_vacuum_eV": {"HSE06": -4.19, "screened hybrid": -4.15, "r²SCAN+rVV10": -4.16, "rev-vdW-DF2": -4.08, "r²SCAN+rVV10 with spin–orbit coupling": -4.15}, "above_the_valence_band_eV": {"HSE06": 1.02, "screened hybrid": 1.25, "r²SCAN+rVV10": 0.91, "rev-vdW-DF2": 1.0, "r²SCAN+rVV10 with spin–orbit coupling": 0.8}, "below_the_conduction_band_eV": {"HSE06": 0.54, "screened hybrid": 0.65, "r²SCAN+rVV10": 0.26, "rev-vdW-DF2": 0.11, "r²SCAN+rVV10 with spin–orbit coupling": 0.24}}], "agreement_of_the_methods": "HSE06, r²SCAN+rVV10 and rev-vdW-DF2 agree on the sign of the formation energy from the elements, and span 0.02 eV, or 1% of the largest. HSE06, screened hybrid, r²SCAN+rVV10 and rev-vdW-DF2 agree on its charge at mid-gap. From the vacuum, the 4 functionals' (+1/0) levels span 0.07 eV, or 4% of HSE06's gap. From the vacuum, the 4 functionals' (0/-1) levels span 0.11 eV, or 7% of HSE06's gap.", "states": [{"charge": 1, "method": "HSE06", "net_spin_μB": 0, "structure": "One H lies 1.01 Å inwards from a site of Te, with 3 Mo at 2.05 Å.", "Bader_charges_e": ["H -0.45"], "one_electron_levels_in_the_gap_eV": {"HSE06": ["1.07 (×2): empty, 65% on Mo, 28% on Te, 7% on H"], "r²SCAN+rVV10 with spin–orbit coupling": ["0.55 (×4): empty"]}, "charge_correction_eV": 0.64, "nearest_atoms": ["H 0.00 0.00 0.70", "Mo 0.00 -1.86 -0.13", "Mo 1.62 0.94 -0.12", "Mo -1.62 0.94 -0.12", "Te 0.00 0.01 -2.06", "Te 1.68 -2.93 1.72", "Te -1.69 -2.93 1.72", "Te -1.70 2.94 1.72", "Te 3.39 0.02 1.72", "Te 1.70 2.94 1.72", "Te -3.39 0.02 1.72", "Mo 3.45 -1.98 -0.07", "Mo -3.45 -1.98 -0.07", "Mo 0.00 3.99 -0.07"]}, {"charge": 0, "method": "HSE06", "net_spin_μB": 1, "structure": "One H lies 0.90 Å inwards and 0.53 Å sideways from a site of Te, with 2 Mo at 1.90 Å. From it, that site's other neighbours are 1 Mo at 2.75 Å.", "largest_moments_μB": ["Mo 1.05", "Mo -0.05", "Mo -0.05"], "Bader_charges_e": ["H -0.42"], "one_electron_levels_in_the_gap_eV": {"HSE06": ["0.07: up, filled, 62% on Mo, 34% on Te", "1.25: up, empty, 69% on Mo, 25% on Te, 6% on H", "1.34: down, empty, 69% on Mo, 24% on Te, 7% on H", "1.47: down, empty, 64% on Mo, 32% on Te"], "r²SCAN+rVV10 with spin–orbit coupling": ["0.09: filled", "0.73: empty", "0.82: empty", "0.95: empty"]}, "nearest_atoms": ["H 0.00 0.00 0.81", "Mo -0.37 -1.62 -0.12", "Mo 1.22 1.13 -0.12", "Mo -2.21 1.28 -0.21", "Te -0.48 0.28 -2.02", "Te 1.27 -2.68 1.74", "Te 2.96 0.24 1.74", "Te 1.24 3.17 1.70", "Te -2.12 -2.65 1.70", "Te -2.19 3.21 1.69", "Te -3.87 0.29 1.69", "Mo 3.02 -1.74 -0.08", "Te 1.28 -2.77 -1.87", "Te 3.04 0.28 -1.87"], "next_states_found": [{"higher_by_eV": {"HSE06": 0.02}, "net_spin_μB": 1, "structure": "One H lies 1.06 Å inwards from a site of Te, with 3 Mo at 2.01, 2.03 and 2.10 Å."}]}, {"charge": -1, "method": "HSE06", "net_spin_μB": 2, "structure": "One H lies 1.09 Å inwards from a site of Te, with 3 Mo at 2.06 Å.", "largest_moments_μB": ["Mo 0.84", "Mo 0.83", "Mo 0.83", "Mo -0.21", "Mo -0.21", "Mo -0.21", "Te -0.05"], "Bader_charges_e": ["H -0.43"], "one_electron_levels_in_the_gap_eV": {"HSE06": ["0.33 (×2): up, filled, 63% on Mo, 30% on Te, 7% on H"], "r²SCAN+rVV10 with spin–orbit coupling": ["0.38 (×2): filled"]}, "charge_correction_eV": 0.65, "nearest_atoms": ["H 0.00 0.00 0.59", "Mo 0.00 -1.90 -0.17", "Mo 1.65 0.96 -0.17", "Mo -1.65 0.96 -0.17", "Te 0.00 0.00 -2.10", "Te 1.69 -2.93 1.69", "Te -1.69 -2.93 1.69", "Te 3.39 0.00 1.69", "Te 1.70 2.93 1.69", "Te -1.70 2.93 1.69", "Te -3.39 0.00 1.69", "Mo -3.51 -2.03 -0.07", "Mo 3.51 -2.03 -0.07", "Mo 0.00 4.06 -0.07"], "next_states_found": [{"higher_by_eV": {"HSE06": 0.12}, "net_spin_μB": 0, "structure": "One H lies 0.97 Å inwards and 0.58 Å sideways from a site of Te, with 2 Mo at 1.92 Å. From it, that site's other neighbours are 1 Mo at 2.78 Å. Its moments are opposed (a broken-symmetry state), so this isn't a true gap between multiplets."}, {"higher_by_eV": {"HSE06": 0.35}, "net_spin_μB": 0, "structure": "One H lies 1.06 Å inwards and 0.23 Å sideways from a site of Te, with 3 Mo at 1.91 and 2.12 (×2) Å. Of the host's atoms, these have drawn together: Mo–Mo from 3.51 to 2.95 Å."}]}], "lowest_neutral_shapes_of_the_search": [{"method": "r²SCAN+rVV10, roughly, in the small cell", "above_the_lowest_eV": 0.0, "net_spin_μB": 1, "structure": "One H lies 0.88 Å inwards and 0.56 Å sideways from a site of Te, with 2 Mo at 1.92 Å. From it, that site's other neighbours are 1 Mo at 2.83 Å."}, {"method": "r²SCAN+rVV10, roughly, in the small cell", "above_the_lowest_eV": 1.02, "net_spin_μB": 1, "structure": "One Te lies 1.26 Å inwards and 0.05 Å sideways from a site of Te, with 3 Mo at 2.55, 2.58 and 2.63 Å. One H lies 0.41 Å inwards and 1.38 Å sideways from a site of Te, with 1 Mo at 1.68 Å. From it, that site's other neighbours are 2 Mo at 3.73 and 3.78 Å. Those two sites are 3.58 Å apart, one above the other. Of the host's atoms, these have drawn together: Mo–Mo from 3.54 to 3.12 Å, Mo–Mo from 3.54 to 3.14 Å, Mo–Mo from 3.54 to 3.17 Å and Mo–Mo from 3.54 to 3.19 Å."}, {"method": "r²SCAN+rVV10, roughly, in the small cell", "above_the_lowest_eV": 1.31, "net_spin_μB": 1, "structure": "One Mo lies 0.07 Å from the sheet's middle plane, in a hollow, with 2 Mo at 2.64 Å and 6 Te at 2.70 (×4), 2.85 and 2.90 Å. One H lies 0.86 Å inwards and 1.05 Å sideways from a site of Te, with 2 Mo at 1.88 Å. A site of Mo is empty, and around it Te–Te is 3.53 (×2), 3.61 (×2), 3.76 and 3.94 Å, against 3.54 and 3.59 Å in the perfect sheet. Those two sites are 2.72 Å apart. Of the host's atoms, these have drawn together: Mo–Mo from 3.54 to 3.18 Å."}, {"method": "r²SCAN+rVV10, roughly, in the small cell", "above_the_lowest_eV": 1.8, "net_spin_μB": 1, "structure": "One Mo lies 0.46 Å along the normal and 1.20 Å sideways from a site of Mo, with 1 H at 2.05 Å, 3 Mo at 2.61, 2.96 and 3.43 Å and 5 Te at 2.73, 2.75 (×2), 2.93 and 2.95 Å. From it, that site's other neighbours are 1 Te at 4.26 Å. One H lies 0.86 Å inwards and 0.60 Å sideways from a site of Te, with 3 Mo at 1.99 (×2) and 2.05 Å. Those two sites are 2.72 Å apart."}], "run_times": ["r²SCAN+rVV10 single point in our DFT code (36 atoms): 14 s on 4 vCPUs (AMD EPYC).", "r²SCAN+rVV10 rough relaxations of the search, up to eight in turn, in our DFT code, 21 runs (36 atoms): 35 to 2,089 s each on 4 vCPUs (AMD EPYC, Intel Xeon).", "relaxations with a learned potential, and not DFT (36 atoms): 8 s on one shared H100.", "relaxations with the learned potential PET-MAD, and not DFT (36 atoms): 55 s on 16 vCPUs (Intel Xeon).", "r²SCAN+rVV10 single point in our DFT code, 6 runs (108 atoms): 46 to 292 s each on 16 vCPUs (AMD EPYC).", "r²SCAN+rVV10 relaxation in our DFT code, 12 runs (108 atoms): 110 to 1,189 s each on 16 vCPUs (AMD EPYC, Intel Xeon).", "HSE06 single point in our DFT code (108 atoms): 408 s on 16 vCPUs (AMD EPYC).", "HSE06 relaxation in our DFT code, 5 runs (108 atoms): 15 to 52 s each on one H100.", "HSE06 relaxation in our DFT code, 7 runs (108 atoms): 18 to 80 s each on one H200.", "HSE06 search for a lower electronic state in our DFT code, 3 runs (108 atoms): 76 to 116 s each on one H100.", "r²SCAN+rVV10 search for a lower electronic state in our DFT code, 6 runs (108 atoms): 494 to 2,220 s each on 16 vCPUs (AMD EPYC, Intel Xeon).", "screened hybrid single point in our DFT code (108 atoms): 43 s on one H200.", "screened hybrid single point with a search for a lower electronic state in our DFT code, 2 runs (108 atoms): 63 to 185 s each on one H200.", "rev-vdW-DF2 single point in our DFT code (108 atoms): 52 s on 16 vCPUs (AMD EPYC).", "rev-vdW-DF2 relaxation with a search for a lower electronic state in our DFT code, 4 runs (108 atoms): 144 to 514 s each on 16 vCPUs (AMD EPYC).", "r²SCAN+rVV10 spin–orbit single point in our DFT code (108 atoms): 17 s on one H100.", "r²SCAN+rVV10 spin–orbit single point with a search for a lower electronic state in our DFT code, 3 runs (108 atoms): 27 to 78 s each on one H200.", "screened hybrid single point with a search for a lower electronic state in our DFT code, 2 runs (108 atoms): 169 to 177 s each on one H100.", "r²SCAN+rVV10 spin–orbit single point with a search for a lower electronic state in our DFT code (108 atoms): 64 s on one H100.", "HSE06 search for a lower electronic state in our DFT code, 2 runs (108 atoms): 70 to 74 s each on one H200."]}